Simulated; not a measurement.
{"formula": "CaCuF4", "space_group": "I4/mcm", "property": "refractive index and optical absorption", "method": {"name": "r²SCAN by independent particles, moved to HSE06's gap, without excitons, local fields, phonons or spin–orbit coupling", "program": "dft", "known_error": "We have no test on magnets, and in our tests on 54 other crystals with direct gaps over 1.2 eV, it missed the refractive index measured below the gap by 3% on average."}, "notes": ["The onsets share the error of HSE06's gap. In our tests on 44 magnetic insulators of 3d metals, HSE06 missed the measured gap, mostly an edge of absorption, by 0.7 eV on average, and was usually too wide.", "The remaining notes are on the crystal's structure and ground state.", "r²SCAN can choose the wrong magnetic order, or give one to a crystal that really has none."], "caution": "Some of these results are doubtful; see the notes after them.", "values": {"refractive_index_at_long_wavelengths": 1.48, "electronic_permittivity": 2.2, "refractive_index_at_589_nm": 1.49, "refractive_index_at_589_nm_by_polarisation": {"across c": 1.48, "along c": 1.51}, "birefringence_at_long_wavelengths": 0.023, "birefringence_at_589_nm": 0.026, "abbe_number": 86, "onset_of_direct_absorption_at_1_per_μm_eV": 5.92, "onset_above_band_gap_eV": 0.3, "onset_of_direct_absorption_at_10_per_μm_eV": 5.95, "direct_absorption_at_589_nm_per_μm": 0, "efficiency_of_an_ideal_solar_cell_0.5_μm_thick_by_direct_absorption_percent": 0.0}, "structure": {"cell": {"a": 5.388, "c": 10.294}, "sites": [["Ca", "4a", 0, 0, 0.25], ["Cu", "4d", 0, 0.5, 0], ["F", "16l", 0.1787, 0.6787, 0.1278]], "relaxed_in": "r²SCAN", "starting_structure": "a measured one from the Crystallography Open Database"}, "ground_state": {"method": "r²SCAN", "program": "dft", "energy_above_hull_meV_per_atom": 0, "magnetic_order": "antiferromagnetic"}, "notes_on_the_results": {"notes": ["Every transition is moved up by 3.28 eV, which makes the least direct gap 5.67 eV, as in HSE06. The band gap in HSE06 is 5.62 eV, and without phonons nothing is absorbed between the two.", "The transition across r²SCAN's least direct gap is forbidden or nearly so: its Kane energy 2|p|²/m is under 0.01 eV. No transition at that point up to 3.0 eV higher has a mean Kane energy of 1 eV.", "Some polarisation reaches 1 per μm at 5.67 eV, but from 5.77 to 5.92 eV none does, and only at 5.93 eV do they all. By axis, it is first reached at 5.93 eV across c and 5.67 eV along c.", "Up to 13 eV, the mean ε₂, smoothed, has peaks of 0.43 at 6.0 eV, 0.87 at 8.3 eV, 1.2 at 8.8 eV and 1.4 at 9.4 eV.", "The shift exceeds the gap that it corrects, so the strength of the absorption near the edge is uncertain. Where that absorption is strong, the index is uncertain too, even at long wavelengths. In a magnet one shift for all transitions is crude, and those within an ion's own shell, which colour many such crystals, are missing.", "A weaker band lies below the main absorption, and the onset at 1 per μm may be either's.", "The remaining notes are on the crystal's structure and ground state.", "Without a U, the gap in r²SCAN of a compound with moments on an open d shell can be several times too narrow."]}, "run_times": {"this_property": ["HSE06 single point (24 atoms, 32 k-points, spin-polarised): 69 s on 16 vCPUs (AMD EPYC).", "r²SCAN single point with independent-particle optics, 2 runs (24 atoms, 128 k-points, spin-polarised): 14 s (1 k-point for the optics, 54 empty bands) and 7.9 min (87 empty bands) on 16 vCPUs.", "Together these used 2.5 vCPU-hours."]}}